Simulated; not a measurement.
{"formula": "PbCrO4", "space_group": "Pnma", "property": "relaxed structure and formation energy", "method": {"name": "r²SCAN", "program": "dft", "known_error": "On oxides and halides in our tests, it missed measured formation enthalpies by 0.07 eV per atom and volumes by 1% on average. Its competing phases and elements may have used any of our builds. Put on one zero, their energies agreed within 0.13 meV per atom in nine of ten, but about one magnetic run in fifty ended in another state."}, "notes": ["The values with spin–orbit coupling rest on a further run, with no atom moved. All the others leave it out. In our tests on four compounds of Pb, formation energies lay 0.12 eV per atom below measured enthalpies on average without the coupling, and 0.03 below with it.", "The hull is built from a list of measured and predicted phases of these elements, in the same method. Most of those were relaxed by a learned potential and then loosely by DFT, which in a few left the potential's cell as it was.", "In our tests the cohesive energies of 22 transition metals missed by 0.4 eV per atom on average, and a compound carries its elements' errors in proportion.", "Without spin–orbit coupling, which lowers free atoms of Tl, Pb, Bi and Po, the cohesive energy is too high.", "A label such as O1 counts that element's sites, in the structure's order.", "The formation energy is relative to fcc Pb, antiferromagnetic bcc Cr and O₂ molecules.", "A real form can lie above another if it is made at high pressure or temperature. DFT can also misrank two forms, as r²SCAN puts rutile above anatase, and hcp Co above bcc.", "The gap in r²SCAN is typically 20 to 30% too narrow, by our tests."], "caution": "Some of these results are doubtful; see the notes after them.", "structure": {"cell": {"a": 8.34, "b": 5.705, "c": 7.412}, "sites": [["Pb", "4c", 0.2052, 0.25, 0.1951], ["Cr", "4c", 0.056, 0.25, 0.6766], ["O", "4c", 0.2002, 0.25, 0.5272], ["O", "4c", 0.3815, 0.25, 0.9206], ["O", "8d", 0.0721, 0.0089, 0.7997]], "relaxed_in": "r²SCAN", "before_relaxation": {"source": "a measured one from the Crystallography Open Database", "space_group": "Pnma", "cell": {"a": 8.799, "b": 5.734, "c": 7.274}, "sites": [["Pb", "4c", 0.1817, 0.25, 0.1641], ["Cr", "4c", 0.0592, 0.25, 0.6824], ["O", "4c", 0.1882, 0.25, 0.5338], ["O", "4c", 0.3897, 0.25, 0.9026], ["O", "8d", 0.0772, 0.015, 0.8121]]}}, "values": {"formation_energy_eV_per_atom": -1.744, "energy_above_hull_meV_per_atom": 21, "cohesive_energy_eV_per_atom": 4.69, "band_gap_eV": 2.07, "gap_is_direct": true, "least_direct_gap_eV": 2.07, "density_g_per_cm3": 6.09, "volume_Å3_per_atom": 14.69, "magnetic_order": "none", "formation_energy_with_spin_orbit_eV_per_atom": -1.683, "band_gap_with_spin_orbit_eV": 1.98, "least_direct_gap_with_spin_orbit_eV": 1.98, "dimensions_of_bonding": 3, "is_polar": false, "nearest_neighbours_Å": {"Cr–O": 1.62, "Pb–O": 2.46}, "neighbours": {"Pb": "6 O at 2.46 to 2.74 Å [2 more O at 3.21 Å]", "Cr": "4 O (1 at 1.62, 1 at 1.63 and 2 at 1.66 Å) [CrO₄ tetrahedron]", "O1": "1 Cr at 1.63 Å and 1 Pb at 2.46 Å (Cr–O–Pb 134°)", "O2": "1 Cr at 1.62 Å and 1 Pb at 2.51 Å (Cr–O–Pb 152°)", "O3": "1 Cr at 1.66 Å and 2 Pb at 2.50 and 2.74 Å"}, "shortest_distances_of_other_pairs_Å": {"Pb–Cr": 3.48, "Cr–Cr": 3.98}, "lowest_mixture_of_other_formulas": [{"formula": "Pb2CrO5", "space_group": "C2/m", "share_of_atoms": 0.667, "formation_energy_eV_per_atom": -1.671, "structure_is_from": "the Materials Project"}, {"formula": "Cr5O12", "space_group": "Pbcn", "share_of_atoms": 0.283, "formation_energy_eV_per_atom": -1.969, "structure_is_from": "the Materials Project"}, {"formula": "O2", "space_group": "C2/m", "share_of_atoms": 0.05, "formation_energy_eV_per_atom": -0.028, "structure_is_from": "the Materials Project"}], "energy_above_that_mixture_meV_per_atom": -71}, "measured": ["Measured at 1073 K: a = 8.799 Å, b = 5.734 Å and c = 7.274 Å (Knight, Mineralogical Magazine, 2000; COD 9009515). That crystal was hot, and may have another form when cold. The relaxed one has no thermal expansion. The relaxed volume is 3.9% smaller. In the measured cell, the relaxed fractional coordinates put the farthest atom 0.31 Å from its measured place.", "Measured on PbCrO4 (P21/c): band gap 2.3 eV.", "Measured on PbCrO4 (monazite, monoclinic P21/n, P21/c): band gap 2.3 eV (optical absorption).", "Measured on PbCrO4 (P21/c): cohesive energy 2519.2 kJ/mol (298.15 K, atomisation enthalpy at 298 K).", "Measured on PbCrO4 (P21/c): cohesive energy 2519.2 kJ/mol (standard enthalpy of atomisation at 298 K).", "Measured: density 6.21 g/cm³ (orthorhombic).", "Measured on PbCrO4 (P21/c): formation enthalpy -930.9 kJ/mol, or -1.608 eV/atom (298.15 K).", "Measured on PbCrO4 (monoclinic, P21/c): formation enthalpy -915 kJ/mol.", "Measured on PbCrO4 (P21/c): formation enthalpy -899.6 kJ/mol (298 K).", "Measured: volume 14.40 Å³/atom (diffraction)."], "notes_on_the_results": {"notes": ["DFT reaches this structure both by itself and after a learned potential has taken the relaxation's first steps. No distortion of lower symmetry was looked for, except any that an order of spins or orbitals brings, so the crystal may be unstable against one.", "Through its 6 O, Pb shares edges with 2 Pb, and corners with 6 Cr. Through its 4 O, Cr shares corners with 6 Pb.", "The crystal lies 21 meV per atom above another structure of this formula, a measured one (COD 9015975) in space group P2_1/c. That structure has a formation energy of −1.765 eV per atom and 14.7 Å³ per atom, and is listed with 24 atoms in its primitive cell. On its own mesh of k-points, that structure's gap is 2.1 eV in r²SCAN.", "No moments survive from a start with parallel spins.", "The band gap is direct, at Γ. The valence bands are as high at a point near k = (0, 0, 0.31), to within 0.01 eV. Here k is in the reciprocal axes of the conventional cell."]}, "run_times": {"relaxation_and_ground_state": ["The learned potential PET-OMat, first guess at the structure, which DFT may not use (24 atoms): 9 s on 4 vCPUs (AMD EPYC).", "r²SCAN single point, 3 runs (24 atoms, 24 k-points): from 13 s to 24 s (spin-polarised) on 4 vCPUs (AMD EPYC), summing to 58 s.", "r²SCAN single point (24 atoms, 120 k-points): 7 s on 16 vCPUs (AMD EPYC).", "r²SCAN relaxation, 2 runs (24 atoms, 24 k-points, 8 steps): 6 to 14 s each on 16 vCPUs (AMD EPYC).", "r²SCAN single point with band energies (24 atoms, 24 k-points, bands at 53 k-points): 9 s on 16 vCPUs (AMD EPYC).", "r²SCAN single point with band energies, 2 runs (24 atoms, 24 k-points): 9 s (bands at 6 k-points) and 16 s (bands at 16 k-points) on 4 vCPUs (AMD EPYC).", "r²SCAN+SOC single point with band energies (24 atoms, 24 k-points, bands at 15 k-points): 20 s on 16 vCPUs (AMD EPYC).", "Together these used 21 vCPU-minutes."]}}